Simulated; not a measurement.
{"formula": "Fe3Al2Si4", "space_group": "Cmcm", "property": "core-level shift in X-ray photoemission", "of": {"line": "Si 2p", "reference": "silicon, in space group 227"}, "method": {"name": "r²SCAN without spin–orbit coupling, with a core electron lifted to the Fermi level on one atom in a supercell of 54 atoms, and the valence electrons relaxed (ΔSCF). Our own script subtracts the reference crystal's result", "program": "VASP 6.6.1, with our DFT code and pydefect 0.10.1 for a charged supercell's images", "known_error": "In our tests on 43 lines of metals it missed the measured shifts by 0.3 eV on average, and Pd's and Pt's in intermetallics were about 0.6 too high."}, "notes": ["The reference is counted from its valence band's top, so the shift is higher than it would be from its Fermi level, by up to its gap. The reference's hole is corrected for its periodic images, and that is subtracted with it.", "The sites of Si are numbered as the structure lists them, and a value without a site is the mean over its atoms.", "A positive shift is a higher binding energy than the reference's. The initial-state part is from the level's depth in the ground state, and the screening part is positive where the hole is screened less well than in the reference. Satellites, vibrations and surfaces are left out.", "The level's depth is from the crystal's own cell, and the screening part from two runs of the supercell with the same settings, with the hole and without. There the hole's atom is a species of its own, and the others may have softer PAW files.", "The reference was calculated at its measured structure.", "The remaining notes are on the crystal's structure and ground state.", "r²SCAN puts the magnetic metals Cr, Fe and Co too low in energy beside many of their compounds, so one that has been made can seem unstable, most of all where that element is among its competing phases."], "structure": {"cell": {"a": 3.626, "b": 12.121, "c": 9.977}, "sites": [["Fe", "4c", 0, 0.1471, 0.25], ["Fe", "8f", 0, 0.35, 0.1258], ["Al", "8f", 0, 0.4425, 0.6097], ["Si", "4c", 0, 0.7585, 0.25], ["Si", "4c", 0, 0.9539, 0.25], ["Si", "8f", 0, 0.1809, 0.0134]], "relaxed_in": "r²SCAN", "starting_structure": "a measured one from the Crystallography Open Database"}, "values": {"binding_energy_from_the_fermi_level_eV": 99.52, "binding_energy_shift_eV": 0.73, "initial_state_part_eV": 0.86, "screening_part_eV": -0.12, "binding_energy_from_the_fermi_level_by_site_eV": {"Si1": 99.67, "Si2": 99.64, "Si3": 99.39}, "binding_energy_shift_by_site_eV": {"Si1": 0.88, "Si2": 0.84, "Si3": 0.6}, "initial_state_part_by_site_eV": {"Si1": 0.97, "Si2": 1.02, "Si3": 0.72}, "screening_part_by_site_eV": {"Si1": -0.1, "Si2": -0.17, "Si3": -0.11}, "counted_from": "the Fermi level", "reference_counted_from": "the valence band's top"}, "ground_state": {"method": "r²SCAN", "program": "our DFT code", "energy_above_hull_meV_per_atom": 26, "magnetic_order": "none"}, "run_times": {"this_property": ["Our DFT code, r²SCAN DFPT permittivity and Born charges with their ground state (2 atoms, 9×9×9 k-mesh, further k-points of its own for the field's response): 3 s on 4 vCPUs (AMD EPYC).", "pydefect, image-charge correction: 2 s on 4 vCPUs (AMD EPYC).", "Its runs, timed or not, include those on its reference."]}}